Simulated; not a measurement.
{"formula": "Y4Fe3C5", "space_group": "C2/m", "property": "magnetic moments under pressure", "method": {"name": "r²SCAN, from cells of slightly less and more volume with the shape and atoms relaxed, at 0 K", "program": "dft", "known_error": "In our tests of r²SCAN on three strongly magnetic metals, the net moment's fall with pressure was within 12% of the measured one in two of them, but three times too small in YFe₂, and in 29 crystals whose d ln m/d ln V was 1 or more, another meta-GGA found no magnetic order in half, and typically differed by a factor of two in the rest."}, "notes": ["The remaining notes are on the crystal's structure and ground state.", "r²SCAN puts the magnetic metals Cr, Fe and Co too low in energy beside many of their compounds, so one that has been made can seem unstable, most of all where that element is among its competing phases.", "r²SCAN can give a metal moments that are too large, or that the real one lacks, and can choose the wrong order."], "values": {"log_moment_slope_with_log_volume": 1.31, "hydrostatic_bulk_modulus_GPa": 110}, "structure": {"cell": {"a": 11.281, "b": 3.723, "c": 9.527, "beta": 114.4}, "sites": [["Y", "4i", 0.1076, 0, 0.4027], ["Y", "4i", 0.2549, 0, 0.8303], ["Fe", "2a", 0, 0, 0], ["Fe", "4i", 0.4559, 0, 0.1671], ["C", "2b", 0, 0.5, 0], ["C", "4i", 0.3131, 0, 0.3874], ["C", "4i", 0.3969, 0, 0.3186]], "relaxed_in": "r²SCAN", "starting_structure": "a calculated one from the Alexandria database"}, "ground_state": {"method": "r²SCAN", "program": "dft", "energy_above_hull_meV_per_atom": 95, "magnetic_order": "antiferromagnetic"}, "notes_on_the_results": {"notes": ["With 2% less and more volume (steps of 0.02 in ln V), and the shape and atoms relaxed, in the same magnetic order, the pressure changes by +2.31 and −2.10 GPa, which is a bulk modulus of 110 GPa. Each 1% of volume changes a by 0.30%, b by 0.33% and c by 0.31%, and the angles too.", "The integral of the spin density's size, which is 0.70 μB per atom, changes by −2.58% when squeezed and by +2.64% when stretched, so d ln m/d ln V is 1.31."]}, "run_times": {"this_property": ["r²SCAN relaxation in a fixed cell, 7 runs (24 atoms, 300 k-points, spin-polarised): from 96 s (3 steps) to 3.1 min (5 steps) on 16 vCPUs (Intel Xeon), summing to 17 min."]}}